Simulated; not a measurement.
{"formula": "RbLiBeI4", "space_group": "P2_1/m", "property": "relaxed structure and formation energy", "method": {"name": "r²SCAN+rVV10", "program": "our DFT code"}, "notes": ["The values with spin–orbit coupling rest on a further run, with no atom moved. All the others leave it out. In our tests on six compounds, our DFT code and VASP differed by 0.01 eV per atom on average in the coupling's effect on the formation energy.", "The hull is built from a list of measured and predicted phases of these elements, in the same method. Most of those were relaxed by a learned potential and then loosely by DFT, which in a few left the potential's cell as it was.", "A label such as I1 counts that element's sites, in the structure's order.", "The formation energy is relative to bcc Rb, bcc Li, hcp Be and solid I₂.", "Our list of phases has no other structure of this formula, so none was compared.", "The gap of a halide in r²SCAN+rVV10 is typically 25 to 35% too narrow, by our tests.", "With spin–orbit coupling a gap in r²SCAN+rVV10 is usually too narrow, so it needn't be nearer the real one than the gap without."], "structure": {"cell": {"a": 6.747, "b": 8.037, "c": 9.644, "beta": 107.19}, "sites": [["Rb", "2e", 0.2425, 0.25, 0.0752], ["Li", "2e", 0.2855, 0.25, 0.6329], ["Be", "2e", 0.8145, 0.25, 0.6877], ["I", "2e", 0.5459, 0.25, 0.4599], ["I", "2e", 0.6462, 0.25, 0.8835], ["I", "4f", 0.0384, 0.0091, 0.7206]], "relaxed_in": "r²SCAN+rVV10", "before_relaxation": {"source": "a calculated one from the Alexandria database", "space_group": "P2_1/m", "cell": {"a": 6.828, "b": 9.062, "c": 9.834, "beta": 105.13}, "sites": [["Rb", "2e", 0.2239, 0.25, 0.0923], ["Li", "2e", 0.2968, 0.25, 0.676], ["Be", "2e", 0.8063, 0.25, 0.7074], ["I", "2e", 0.5375, 0.25, 0.4924], ["I", "2e", 0.6466, 0.25, 0.9062], ["I", "4f", 0.0283, 0.036, 0.7302]]}}, "values": {"formation_energy_eV_per_atom": -1.149, "energy_above_hull_meV_per_atom": 28, "cohesive_energy_eV_per_atom": 2.89, "band_gap_eV": 4.12, "gap_is_direct": false, "least_direct_gap_eV": 4.23, "density_g_per_cm3": 4.05, "volume_Å3_per_atom": 35.68, "magnetic_order": "none", "formation_energy_with_spin_orbit_eV_per_atom": -1.133, "band_gap_with_spin_orbit_eV": 3.97, "least_direct_gap_with_spin_orbit_eV": 4.07, "dimensions_of_bonding": 3, "is_polar": false, "nearest_neighbours_Å": {"Be–I": 2.4, "Li–I": 2.76, "Rb–I": 3.67}, "neighbours": {"Rb": "9 I at 3.67 to 4.09 Å and 1 Be at 3.99 Å", "Li": "4 I (1 at 2.76, 2 at 2.84 and 1 at 2.88 Å) [LiI₄, with angles of 86, 89, 100 and 136°]", "Be": "4 I (1 at 2.40, 2 at 2.42 and 1 at 2.47 Å) [BeI₄ tetrahedron, angles 106 to 113°]", "I1": "1 Be at 2.40 Å, 1 Li at 2.76 Å and 1 Rb at 3.67 Å", "I2": "1 Be at 2.47 Å, 1 Li at 2.88 Å and 4 Rb (1 at 3.72, 1 at 3.90 and 2 at 4.09 Å)", "I3": "1 Be at 2.42 Å, 1 Li at 2.84 Å and 2 Rb at 3.74 and 3.82 Å"}, "shortest_distances_of_other_pairs_Å": {"Li–Be": 3.37}, "lowest_mixture_of_other_formulas": [{"formula": "Rb2BeI4", "space_group": "P2_1/m", "share_of_atoms": 0.5, "formation_energy_eV_per_atom": -1.295, "structure_is_by_analogy": true}, {"formula": "LiI", "space_group": "Fm-3m", "share_of_atoms": 0.286, "formation_energy_eV_per_atom": -1.365, "structure_is_from": "the Materials Project"}, {"formula": "BeI2", "space_group": "I4_1/acd", "share_of_atoms": 0.214, "formation_energy_eV_per_atom": -0.65, "structure_is_from": "the Materials Project"}], "energy_above_that_mixture_meV_per_atom": 28}, "notes_on_the_results": {"notes": ["DFT reaches this structure both by itself and after a learned potential has taken the relaxation's first steps. No distortion of lower symmetry was looked for, except any that an order of spins or orbitals brings, so the crystal may be unstable against one.", "Through its 4 I, Li shares edges with 2 Be. Through its 4 I, Be shares edges with 2 Li. That count leaves out Rb.", "No moments survive from a start with parallel spins.", "The band gap is indirect, from Γ to the zone-boundary point k = (0.5, 0, 0). The least direct gap lies at Γ. Here k is in the reciprocal axes of the conventional cell."], "on_the_method": {"known_error": "On compounds with a large volume per atom in our tests, it missed measured formation enthalpies by 0.06 eV per atom and volumes by 1.7% on average. Its competing phases and elements may have used any of our builds. Put on one zero, their energies agreed within 0.13 meV per atom in nine of ten, but about one magnetic run in fifty ended in another state."}}, "run_times": {"relaxation_and_ground_state": ["The learned potential PET-MAD, first guess at the structure, which DFT may not use (14 atoms): 10 s on 4 vCPUs (AMD EPYC).", "Our DFT code, r²SCAN+rVV10 single point, 2 runs (14 atoms, spin-polarised): 7 s (24 k-points) and 11 s (20 k-points) on 16 vCPUs (Intel Xeon).", "Our DFT code, r²SCAN+rVV10 single point (14 atoms, 18 k-points): 13 s on 4 vCPUs (Intel Xeon).", "Our DFT code, r²SCAN+rVV10 relaxation, 4 runs (14 atoms): from 9 s (18 k-points, 2 steps) to 13 s (72 k-points, 2 steps) on 16 vCPUs (Intel Xeon), summing to 44 s.", "Our DFT code, r²SCAN+rVV10 single point with band energies, 2 runs (14 atoms, 24 k-points): 12 s (bands at 14 k-points) and 17 s (bands at 71 k-points) on 16 vCPUs (Intel Xeon).", "Our DFT code, r²SCAN+rVV10+SOC single point with band energies, 2 runs (14 atoms, 18 k-points): 14 s (bands at 12 k-points) and 17 s (with a search for the band edges over many further k-points) on 16 vCPUs (Intel Xeon).", "Together these used 34 vCPU-minutes."]}}